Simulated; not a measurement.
{"formula": "ZrRh6Ge4", "space_group": "P-6m2", "property": "orbital make-up of the electronic states", "method": {"name": "r²SCAN, with Löwdin's projections of the states", "program": "our DFT code", "known_error": "In our tests on 61 crystals, our DFT code and VASP agreed within 0.05 eV on a centre and 1 point on a share nine times in ten, but another choice of orbitals often changes a share by 10 to 60% of itself, and typically moves a centre by 0.1 eV, or by 0.3 for an early metal's d and 0.7 for a metal's p."}, "notes": ["Our DFT code projects the states on free atoms' orbitals, made orthogonal by Löwdin's method, and our own script averages over energy, so counts and shares are approximate.", "A shell's centre is the mean energy of the middle 80% of its filled states, over all its element's atoms, and its marks are the means around their 10% and 90% points. Its count includes its share of the bonds, so a formally empty shell has one too.", "Energies are from the Fermi level, and states are counted down to −12 eV, or −17 for Zr 4d, Ge 4s and Ge 4p. A shell may have gaps between its marks, so its centre is a mean and needn't be a level. Weight in a distant band can pull a mark far out, and the centre too.", "Densities of states are of both spins, and are converged to about 5%, except beside narrow peaks and in dips. Those at the Fermi level are averaged over about 0.1 eV, so beside a steep edge they take in its tail.", "The rest of the states lies in shells that aren't named, such as most elements' outer s, or in no orbital, as between the atoms. Most metals' empty p shells aren't projected on, so their neighbours' counts and shares take in part of that weight."], "structure": {"cell": {"a": 7.152, "c": 3.737}, "sites": [["Zr", "1a", 0, 0, 0], ["Rh", "3j", 0.5333, 0.4667, 0], ["Rh", "3k", 0.1947, 0.8053, 0.5], ["Ge", "1c", "1/3", "2/3", 0], ["Ge", "3k", 0.8048, 0.1952, 0.5]], "relaxed_in": "r²SCAN", "starting_structure": "a calculated one, made by putting other elements into a structure from the Materials Project or the Crystallography Open Database and relaxing it with the learned potential PET-OMat"}, "values": {"filled_shells": {"Zr 4d": {"electrons_per_atom": 2.8, "centre_eV": -2.69, "lower_mark_eV": -6.3, "upper_mark_eV": -0.6}, "Rh 4d": {"electrons_per_atom": 8.4, "centre_eV": -2.86, "lower_mark_eV": -5.2, "upper_mark_eV": -1.0}, "Ge 4s": {"electrons_per_atom": 1.3, "centre_eV": -9.66, "lower_mark_eV": -11.2, "upper_mark_eV": -4.5}, "Ge 4p": {"electrons_per_atom": 2.7, "centre_eV": -4.3, "lower_mark_eV": -6.5, "upper_mark_eV": -1.4}}, "states_at_the_fermi_level_per_eV_per_atom": 0.37, "mean_states_per_eV_per_atom_in_ranges_from_the_fermi_level": {"−1.5 to 0 eV": 0.78, "−0.3 to 0 eV": 0.37, "0 to 0.3 eV": 0.43, "0 to 1.5 eV": 0.53}, "shares_at_the_fermi_level_percent": {"Rh 4d": 65, "Zr 4d": 14, "Ge 4p": 13, "Ge 4s": 4, "the rest": 4}, "states_at_the_fermi_level_per_eV_per_atom_of_its_element": {"Zr 4d": 0.56, "Rh 4d": 0.45, "Ge 4s": 0.039, "Ge 4p": 0.14}}, "ground_state": {"method": "r²SCAN", "program": "our DFT code", "energy_above_hull_meV_per_atom": 11, "magnetic_order": "none"}, "notes_on_the_results": {"notes": ["Within 1.5 eV of the Fermi level the density of states, per eV and atom and averaged over about 0.1 eV, is highest (1.77) at the lower end of that range. Within 1.5 eV of the Fermi level it is lowest (0.35) at +1.20 eV."]}, "run_times": {"this_property": ["Our DFT code, r²SCAN single point with density of states (11 atoms, 360 k-points, 2,178-point k-mesh for the density of states): 35 s on 16 vCPUs (AMD EPYC)."]}}